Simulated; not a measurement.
{"material": "amorphous SiO₂/largely crystalline HfO₂ with an oxide layer of 50% In and 50% Na", "family": "dipole layers between amorphous silica and largely crystalline hafnia", "design": {"dopant": "Na", "codopant": "In", "share": 50}, "added_cations_1e14_per_cm2": {"In": 3.63, "Na": 3.63}, "method": "Learned potentials made this structure. NEP89 quenched the two films, and PET-MAD relaxed them, and then, with every mass set to 25 u, melted the middle of the stack at 5000 K, held it at 3200 K for 4.5 ps, cooled it to 1400 K in 9 ps and then to 100 K, and relaxed it. r²SCAN at 500 eV (PAW, Γ point, dipole correction) then relaxed it for up to 12 steps, towards 0.12 eV/Å. Atoms tagged 0 stayed where the potentials put them, and those tagged 2 moved as one body. The undoped stacks' and crystalline oxides' values were calculated beforehand in the DFT code, with the same PAW files. A threshold shift is the vacuum step of a blank, which is the same stack with a layer of HfO₂, less this stack's.", "check_against_measurements": "This method missed its check: for six elements, differences between mean shifts were 0.32 V off, where 0.25 was allowed and predicting no change gives 0.44. That supports a large change's direction, and not its size. The other quantities are unchecked. No measured shift was compared for In. No measured shift was compared for Na.", "limits": "There is no silicon channel, gate metal or fixed charge, and the layer was put at the interface by hand. The potentials have no explicit long-range electrostatics. PET-MAD's energies favour large dipoles more than r²SCAN's do, so it probably exaggerates differences between layers. The slab's free faces can set its gap. The melt's height is fixed by an assumed volume for each oxide, which the added thickness mostly repeats.", "note": "This is one small glass. Its step scatters from glass to glass by 0.6 to 1.2 V, depending on the layer, so only the mean of many is a prediction. A state's shares are as the DFT code divides it among the atoms, and another division would give other shares.", "zero_of_the_shifts": "The blank only adds HfO₂ to HfO₂, which should shift nothing, yet its vacuum step lies 0.26 ± 0.05 V from that of the stack with no layer, for an unknown cause. So the zero of these shifts is unsure by about that much, and those from the blank were mostly more negative than the measured ones.", "threshold_shift_of_all_cells_V": {"mean": -0.918, "standard_error": 0.085, "cells": 128, "mean_from_the_stack_with_no_layer": -0.653}, "r2SCAN": {"vacuum_step_hafnia_less_silica_eV": -0.661, "slab_gap_eV": 3.165, "highest_filled_state_shares": {"O": 0.95, "Si": 0.0, "Hf": 0.05, "In": 0.0, "Na": 0.0}, "lowest_empty_state_shares": {"O": 0.52, "Si": 0.03, "Hf": 0.07, "In": 0.36, "Na": 0.02}, "threshold_shift_V": -0.946, "largest_force_left_eV_per_angstrom": 0.07, "dopants": {"In": {"effective_coordination_number": 4.62, "oxygen_bond_angstrom": 2.107, "share_of_its_oxygens_on_Si": 0.25, "share_of_its_oxygens_on_Hf": 0.69}, "Na": {"effective_coordination_number": 5.12, "oxygen_bond_angstrom": 2.461, "share_of_its_oxygens_on_Si": 0.4, "share_of_its_oxygens_on_Hf": 0.75}}, "Si_O_Si_bridges": 44, "oxygens_on_one_Si": 8, "O_O_bonds": 0}, "structure_from_the_learned_potentials": {"cell_angstrom": [10.5, 10.5, 28.0], "elements": "O O O Si O Si O Si O O O Si Si O Si O Si O O Si O O O Si Si O O O Si Si O Si O Si O Si O Si O Si O O Si O Si O O O O Si O O O O O O O O O O Si O Si O Si O O O O O Si O Hf Hf O Hf O O O O O O Hf O Hf Hf O Hf O Hf O O O O O Hf Hf Hf O O Hf O Hf O O O O Hf Hf O O O Hf O O O Hf O O Hf O O O Hf O O O O O O Hf O Hf O O O Hf O O Hf O O Hf O O O In O Na O O O In Na In O Na O In Na", "tags": "1110100110100011111010010000001110010101011001001011010100111100100011102221121221221211112211121112121211212121221211222122212121112122121212211111111111111111", "positions_angstrom": [[2.763, 5.683, 9.675], [3.76, 1.648, 11.73], [4.339, 0.256, 9.462], [3.048, 6.274, 8.244], [6.304, 7.612, 12.799], [3.704, 4.766, 5.779], [3.866, 1.414, 7.289], [4.475, 0.409, 11.054], [3.151, 3.337, 14.192], [5.513, 8.206, 5.164], [6.952, 5.185, 11.832], [8.765, 9.824, 6.097], [5.03, 0.634, 8.106], [2.208, 0.648, 5.34], [2.222, 9.19, 11.428], [6.078, 0.522, 11.276], [5.748, 7.519, 8.75], [8.298, 9.916, 11.336], [8.267, 1.476, 9.698], [8.962, 6.721, 6.288], [5.906, 6.37, 9.854], [8.94, 5.704, 7.568], [10.147, 10.12, 5.252], [2.335, 6.348, 12.612], [7.987, 1.631, 8.084], [7.657, 6.452, 5.318], [0.04, 3.918, 8.725], [5.44, 9.821, 7.215], [5.764, 9.775, 5.608], [8.961, 4.293, 8.364], [3.853, 9.483, 11.583], [8.351, 8.727, 10.191], [0.533, 1.232, 9.186], [3.611, 1.467, 5.689], [2.461, 5.691, 5.176], [5.112, 7.315, 13.918], [8.666, 0.412, 7.287], [7.648, 0.916, 11.094], [1.766, 6.825, 7.423], [0.595, 10.085, 8.924], [6.324, 6.992, 7.362], [7.707, 4.397, 9.492], [3.276, 4.376, 10.486], [6.371, 1.542, 8.156], [6.106, 6.777, 5.756], [8.401, 6.188, 13.71], [8.414, 3.063, 7.434], [5.112, 5.533, 5.353], [1.733, 9.478, 9.896], [1.471, 6.856, 5.814], [6.919, 8.616, 9.335], [9.689, 9.2, 9.33], [4.819, 0.511, 5.012], [1.102, 6.055, 13.628], [8.879, 8.308, 6.693], [4.926, 4.09, 10.357], [3.632, 4.993, 7.4], [3.628, 3.132, 5.366], [1.934, 7.598, 11.66], [0.2, 2.844, 11.349], [7.568, 6.606, 12.366], [2.834, 4.939, 11.955], [1.202, 9.896, 5.759], [1.726, 8.403, 5.279], [6.372, 4.912, 10.324], [1.096, 9.805, 7.363], [4.09, 7.516, 8.442], [7.354, 10.024, 5.28], [7.949, 1.842, 12.335], [2.334, 3.168, 9.909], [0.735, 2.771, 9.813], [10.402, 6.494, 5.546], [4.21, 9.324, 22.554], [9.466, 9.319, 22.566], [5.356, 0.571, 22.988], [2.726, 9.267, 18.764], [6.666, 0.631, 19.407], [0.43, 2.319, 21.169], [2.536, 9.675, 16.848], [5.682, 5.823, 21.169], [5.352, 4.074, 22.983], [4.508, 3.63, 18.906], [4.206, 5.82, 22.553], [8.212, 2.319, 20.983], [7.087, 4.992, 15.437], [1.548, 0.571, 21.451], [3.611, 6.921, 13.465], [8.836, 9.527, 16.333], [8.38, 0.256, 14.747], [10.182, 6.478, 15.013], [0.433, 9.321, 21.17], [8.208, 5.822, 20.982], [2.019, 0.606, 19.251], [6.904, 4.214, 19.336], [5.859, 3.428, 15.922], [1.542, 7.57, 21.447], [1.378, 5.825, 18.376], [2.883, 2.428, 18.763], [1.592, 7.665, 19.239], [2.916, 0.576, 22.926], [4.053, 2.473, 15.597], [0.11, 7.565, 22.981], [5.116, 5.591, 18.856], [5.352, 7.571, 22.984], [1.475, 10.177, 12.449], [1.649, 3.954, 19.259], [8.171, 0.571, 22.944], [4.582, 10.034, 16.217], [4.207, 2.32, 22.556], [2.301, 2.548, 16.852], [2.955, 5.817, 20.964], [8.709, 5.818, 16.318], [1.544, 4.069, 21.448], [2.961, 9.332, 20.966], [4.617, 9.092, 18.143], [5.688, 9.324, 21.174], [6.213, 2.372, 18.592], [7.765, 2.25, 17.385], [2.913, 4.072, 22.922], [9.464, 2.316, 22.565], [0.427, 5.818, 21.165], [6.408, 5.684, 17.309], [8.167, 7.572, 22.939], [6.798, 4.072, 21.465], [0.109, 4.068, 22.983], [5.52, 1.039, 14.993], [2.96, 2.319, 20.965], [3.446, 5.965, 17.936], [2.913, 7.573, 22.916], [0.508, 1.707, 14.197], [7.327, 1.753, 15.527], [1.009, 6.074, 16.45], [9.462, 5.817, 22.564], [8.476, 8.158, 17.875], [8.166, 4.07, 22.939], [8.216, 9.329, 20.983], [8.188, 6.213, 18.361], [0.114, 0.568, 22.986], [9.904, 8.382, 15.079], [6.802, 0.572, 21.468], [6.502, 7.246, 19.368], [5.686, 2.321, 21.175], [6.797, 7.572, 21.466], [9.917, 5.394, 18.671], [8.434, 7.39, 11.183], [5.004, 8.628, 14.856], [2.292, 1.613, 13.104], [5.598, 5.995, 14.682], [6.456, 9.976, 13.399], [4.576, 1.418, 17.6], [6.791, 10.037, 16.719], [10.136, 0.229, 17.053], [1.278, 0.814, 16.038], [9.917, 9.889, 13.203], [6.681, 9.214, 18.677], [8.24, 3.386, 14.639], [9.498, 3.004, 19.082], [3.129, 0.683, 14.989], [9.585, 2.716, 13.106], [3.029, 5.578, 15.429]]}, "structure_after_r2SCAN": {"cell_angstrom": [10.5, 10.5, 28.0], "elements": "O O O Si O Si O Si O O O Si Si O Si O Si O O Si O O O Si Si O O O Si Si O Si O Si O Si O Si O Si O O Si O Si O O O O Si O O O O O O O O O O Si O Si O Si O O O O O Si O Hf Hf O Hf O O O O O O Hf O Hf Hf O Hf O Hf O O O O O Hf Hf Hf O O Hf O Hf O O O O Hf Hf O O O Hf O O O Hf O O Hf O O O Hf O O O O O O Hf O Hf O O O Hf O O Hf O O Hf O O O In O Na O O O In Na In O Na O In Na", "tags": "1110100110100011111010010000001110010101011001001011010100111100100011102221121221221211112211121112121211212121221211222122212121112122121212211111111111111111", "positions_angstrom": [[2.783, 5.646, 9.661], [3.8, 1.612, 11.648], [4.404, 0.199, 9.464], [3.048, 6.274, 8.244], [6.358, 7.55, 12.657], [3.704, 4.766, 5.779], [3.866, 1.414, 7.289], [4.555, 0.359, 11.05], [3.337, 3.228, 14.142], [5.513, 8.206, 5.164], [7.001, 5.134, 11.8], [8.765, 9.824, 6.097], [5.03, 0.634, 8.106], [2.208, 0.648, 5.34], [2.309, 9.118, 11.394], [6.147, 0.532, 11.316], [5.748, 7.507, 8.755], [8.332, 9.856, 11.308], [8.283, 1.474, 9.706], [8.962, 6.721, 6.288], [5.91, 6.347, 9.848], [8.94, 5.704, 7.568], [10.147, 10.12, 5.252], [2.419, 6.232, 12.517], [7.987, 1.631, 8.084], [7.657, 6.452, 5.318], [0.04, 3.918, 8.725], [5.44, 9.821, 7.215], [5.764, 9.775, 5.608], [8.961, 4.293, 8.364], [3.938, 9.422, 11.548], [8.379, 8.686, 10.149], [0.55, 1.208, 9.154], [3.611, 1.467, 5.689], [2.461, 5.691, 5.176], [5.193, 7.244, 13.798], [8.666, 0.412, 7.287], [7.725, 0.88, 11.117], [1.766, 6.825, 7.423], [0.624, 10.06, 8.925], [6.324, 6.992, 7.362], [7.722, 4.39, 9.475], [3.32, 4.3, 10.4], [6.371, 1.542, 8.156], [6.106, 6.777, 5.756], [8.481, 6.211, 13.647], [8.414, 3.063, 7.434], [5.112, 5.533, 5.353], [1.77, 9.445, 9.882], [1.471, 6.856, 5.814], [6.926, 8.601, 9.324], [9.718, 9.178, 9.301], [4.819, 0.511, 5.012], [1.165, 5.913, 13.489], [8.879, 8.308, 6.693], [4.968, 4.038, 10.278], [3.632, 4.993, 7.4], [3.628, 3.132, 5.366], [2.041, 7.52, 11.599], [0.308, 2.878, 11.26], [7.645, 6.562, 12.294], [2.884, 4.801, 11.884], [1.202, 9.896, 5.759], [1.726, 8.403, 5.279], [6.389, 4.886, 10.301], [1.096, 9.805, 7.363], [4.09, 7.516, 8.442], [7.354, 10.024, 5.28], [8.138, 1.726, 12.398], [2.399, 3.114, 9.757], [0.793, 2.754, 9.727], [10.402, 6.494, 5.546], [4.665, 9.05, 22.434], [9.922, 9.045, 22.446], [5.812, 0.297, 22.868], [3.003, 9.034, 18.654], [7.101, 0.353, 19.265], [0.886, 2.045, 21.05], [2.794, 9.522, 16.763], [6.137, 5.549, 21.049], [5.808, 3.8, 22.863], [4.912, 3.377, 18.851], [4.661, 5.546, 22.434], [8.668, 2.045, 20.863], [7.303, 4.983, 15.254], [2.003, 0.297, 21.332], [3.717, 6.752, 13.364], [9.059, 9.438, 16.304], [8.56, 0.104, 14.701], [10.445, 6.406, 15.0], [0.889, 9.047, 21.051], [8.663, 5.549, 20.863], [2.379, 0.383, 19.166], [7.34, 3.94, 19.198], [6.106, 3.363, 15.504], [1.998, 7.296, 21.328], [1.732, 5.573, 18.255], [3.27, 2.185, 18.667], [1.963, 7.373, 19.134], [3.372, 0.302, 22.807], [4.319, 2.335, 15.469], [0.565, 7.291, 22.861], [5.464, 5.324, 18.769], [5.808, 7.297, 22.865], [1.579, 10.087, 12.438], [2.044, 3.71, 19.162], [8.626, 0.297, 22.825], [4.855, 9.876, 16.144], [4.662, 2.046, 22.436], [2.608, 2.382, 16.792], [3.411, 5.544, 20.845], [9.008, 5.621, 16.194], [1.999, 3.795, 21.329], [3.417, 9.058, 20.846], [4.87, 8.873, 18.074], [6.143, 9.05, 21.055], [6.59, 2.107, 18.509], [7.93, 2.005, 17.082], [3.368, 3.798, 22.802], [9.92, 2.043, 22.446], [0.883, 5.544, 21.046], [6.728, 5.424, 17.199], [8.623, 7.298, 22.82], [7.253, 3.798, 21.345], [0.565, 3.794, 22.864], [5.777, 0.882, 14.897], [3.415, 2.045, 20.845], [3.804, 5.643, 17.804], [3.369, 7.299, 22.797], [0.675, 1.647, 14.179], [7.576, 1.76, 15.178], [1.336, 6.001, 16.345], [9.917, 5.543, 22.445], [8.823, 7.929, 17.766], [8.622, 3.796, 22.819], [8.672, 9.055, 20.864], [8.549, 5.956, 18.217], [0.569, 0.294, 22.866], [10.161, 8.311, 15.07], [7.257, 0.298, 21.349], [6.866, 6.964, 19.254], [6.142, 2.047, 21.056], [7.252, 7.298, 21.346], [10.281, 5.113, 18.491], [8.496, 7.326, 11.092], [5.046, 8.591, 14.648], [2.439, 1.505, 13.109], [5.747, 6.026, 14.668], [6.643, 9.804, 13.359], [4.923, 1.246, 17.485], [6.955, 9.59, 16.58], [10.37, 0.162, 17.034], [1.526, 0.666, 15.997], [10.041, 9.77, 13.174], [6.944, 8.917, 18.564], [8.545, 3.44, 14.462], [9.956, 2.681, 18.903], [3.358, 0.562, 14.906], [9.836, 2.718, 13.014], [3.34, 5.392, 15.315]]}, "run_times": ["melt and quench of 2 cells with the learned potential PET-MAD, 64 runs (160 atoms): 1,886 to 6,805 s each on 4 vCPUs (AMD EPYC, Intel Xeon).", "r²SCAN relaxation, 128 runs (160 atoms): 115 to 591 s each on 16 vCPUs (AMD EPYC, Intel Xeon).", "HSE06 single point, 4 runs (160 atoms): 429 to 851 s each on 16 vCPUs (AMD EPYC, Intel Xeon)."]}